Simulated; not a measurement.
{"subject": "Diffusion of one Mo adatom on two layers of pseudomorphic Pd on W(110)", "series": ["Adatoms on two layers of pseudomorphic Pd on W(110), in which the adatom changes", "Mo adatoms on W(110), with a pseudomorphic cap beneath them, in which the cap changes"], "substrate": "The cell has Pd₃₂W₄₈ and one adatom, in 10.95 × 10.95 Å at 109°, and is 24.4 Å high. It was cut from the bcc crystal (a = 3.162 Å in r²SCAN+rVV10), with close-packed rows along x, and its lowest 32 atoms are held. The added element's arrangement is a chosen model, begun on the sites that continue the metal's own stacking, and wasn't compared with others, such as mixed, clustered or misfitted ones. The clean slab was relaxed in each semilocal method, also from one random shake, after which it distorted by up to 0.73 Å in r²SCAN+rVV10 (which lowers the cell by 0.82 eV). Each method keeps its own lowest structure, and the others' began from r²SCAN+rVV10's. No other reconstruction was tried, whatever the real face does.", "method": {"r²SCAN+rVV10": "Plane-wave PAW in the DFT code, with a cutoff of 450 eV (the middle of a smooth one), 3 × 3 k-points centred on Γ, Gaussian smearing of 0.15 eV extrapolated to zero, and a dipole correction. Spin is collinear, with a free moment. Each site and saddle is converged to 0.03 eV/Å on DFT's own forces, and each saddle's DFT curvature along its path is negative or nearly zero, unless a doubt says otherwise. Forces had an SCF tolerance of 1e-6 eV an atom, which is looser than the default. Each energy had the default, and the program's search for lower electronic states.", "PBEsol": "Converged in the same way at its own lattice constant (-0.2%), with a cutoff of 420 eV. r²SCAN+rVV10's points didn't give its barriers, so it had a search of its own, from those paths.", "RPBE": "Converged in the same way at its own lattice constant (+1.1%), with a cutoff of 420 eV. r²SCAN+rVV10's points didn't give its barriers, so it had a search of its own, from those paths.", "search": "The learned potential PET-MAD-S v1.6.0 and then PET-OMat-S v1.0.0, corrected to this case's 142 r²SCAN+rVV10 points, proposed the structures. From 9 unlike places it found 2 sites and traced 9 paths between sites, and 6 exchanges with one surface atom, of which DFT followed the lowest if it came within about 0.6 eV of the hops. Every energy here is DFT's, but which sites a saddle joins, and the stability of each point in other directions, rest on that corrected potential.", "left_out": "The energies have no zero-point or thermal part, and no spin–orbit coupling. The cell is neutral, and the surface has no defects but those named."}, "known_errors": ["No measurement on a strained, capped, alloyed or partly covered metal was compared. Against 87 measured barriers on flat faces, mostly of metals, r²SCAN+rVV10's median error is 26% (0.08 eV), more often too high than too low, which misses our mark of 20%. Between cases that share an adatom or a substrate and differ by over 0.1 eV, it has the right order in 169 of 186 pairs, with a mean error of 47% of the mean difference. The measurements have errors too, and those of different laboratories sometimes differ severalfold. On the 67 that all three have, the median errors are 25% in r²SCAN+rVV10, 26% in PBEsol and 19% in RPBE.", "Against 26 measured adsorption energies of metal atoms, nearly all on metals, r²SCAN+rVV10's median error is 26% (0.53 eV; always guessing the measured median gives 15%), and it binds too strongly in 21. That misses our mark of 10%.", "A harder search from other starts, begun on another potential, was made for 24 random cases of this sort. It changed none of 31 barriers by over 0.03 eV, and 2 more had a value in only one of the searches. Rearranged structures are only met by chance, and it met one over 0.1 eV below the usual search's lowest in 1 of those cases. In one its lowest site was 1.6 eV (20%) higher.", "In 15 random cases on flat metals, two more layers with a finer k-mesh and more vacuum changed barriers by a mean of 0.01 eV (2% of their mean size) and at most 0.03 eV, and adsorption energies by a mean of 0.04 eV (1% or less of their mean size) and at most 0.14 eV. In 1 case the larger cell gave no barrier. In one more the two cells' lowest sites were unlike structures, 2.8 eV apart.", "In 11 random cases on flat metals, a wider cell changed barriers by a mean of 0.01 eV (3% of their mean size) and at most 0.07 eV, and adsorption energies by a mean of 0.04 eV (1% of their mean size) and at most 0.11 eV. In one more the two cells' lowest sites were unlike structures, 1.1 eV apart."], "meanings": "An adsorption energy is from the clean slab and the free atom, and is negative where the atom binds. A barrier for hopping is the highest saddle on the lowest route that was found from the adatom's lowest site to a copy of it, less that site's energy. A structure counts as rearranged, and not as a site, if an atom of the slab has left its place, or if the adatom lies over 2 Å below where it would touch the slab from above (by covalent radii). In an exchange the adatom takes a surface atom's place, and that atom becomes the adatom. Its barrier also counts from the lowest site.", "doubts": ["Some of these results are doubtful; see the notes after them."], "energies_eV": {"barrier for exchange with a surface atom": {"r²SCAN+rVV10": 0.295}, "adsorption energy": {"r²SCAN+rVV10": -4.119, "PBEsol": -5.244, "RPBE": -3.696}, "adsorption energy in the rearranged structure": {"r²SCAN+rVV10": -4.652}}, "not_found": ["The barrier for hopping in the easiest direction isn't given in r²SCAN+rVV10, as r²SCAN+rVV10's lowest route slides a whole endless row of the surface, which only so small a cell allows. That route's top lies 0.69 eV above the site.", "The barrier for hopping in the easiest direction isn't given in RPBE, as RPBE's lowest route slides a whole endless row of the surface, which only so small a cell allows. That route's top lies 0.61 eV above the site.", "The barrier for exchange with a surface atom isn't given in PBEsol, as PBEsol's lowest route slides a whole endless row of the surface, which only so small a cell allows. That route's top lies 0.13 eV above the site.", "The barrier for exchange with a surface atom isn't given in RPBE, as RPBE's lowest route slides a whole endless row of the surface, which only so small a cell allows. That route's top lies 0.34 eV above the site.", "The barrier for hopping in the easiest direction isn't given in PBEsol, as a structure that it uses has a whole endless row of the surface slid along, which only so small a cell allows."], "agreement_between_methods": ["The adsorption energy spans 1.548 eV among these 3 methods, or 36% of their mean size.", "They agree on the sign of each energy that more than one of them gives."], "routes_in_r²SCAN+rVV10": {"barrier for exchange with a surface atom": "On the corrected potential the Pd atom that is pushed out ends 2.8 Å from where the adatom was, along [001]."}, "sites_and_saddles_in_r²SCAN+rVV10": {"lowest site": {"place": "a long bridge (the lattice's own site)", "nearest_neighbours_A": "1 Pd at 2.34, 1 Pd at 2.35, 1 Pd at 2.38, 1 Pd at 2.42", "height_over_the_clean_slab's_outermost_atom_A": 1.2, "most_displaced_atom_of_the_slab": "Pd, by 0.66 Å", "adatom's_Bader_charge_e": 0.9, "adatom's_Hirshfeld_moment_muB": 1.33, "cell's_moment_muB": 1.32, "change_in_the_work_function_eV": -0.41, "atoms_around_the_adatom_A": "Mo 0.00 0.00 0.00; Pd -1.02 -1.83 -1.05; Pd 1.14 1.73 -1.11; Pd -1.80 1.10 -1.11; Pd 1.83 -1.08 -1.15; Pd -0.26 0.16 -3.27; Pd -3.66 -1.33 -1.18; Pd 0.62 -2.46 -3.31"}, "saddle of the hop, whose barrier isn't given": {"energy_over_the_lowest_site_eV": 0.685, "nearest_neighbours_A": "1 Pd at 2.31, 1 Pd at 2.36, 1 Pd at 2.46, 1 Pd at 2.59, 1 Pd at 2.74", "height_over_the_clean_slab's_outermost_atom_A": 0.5, "most_displaced_atom_of_the_slab": "Pd, by 1.17 Å, with its neighbours 1 Pd at 2.48, 1 Pd at 2.53, 1 Pd at 2.55, 1 Pd at 2.66, 1 Pd at 2.74, 1 Pd at 2.90 Å", "adatom's_Bader_charge_e": 0.95, "adatom's_Hirshfeld_moment_muB": 1.4, "cell's_moment_muB": 1.32, "change_in_the_work_function_eV": -0.16, "adatom's_rough_share_of_the_motion_along_the_path": 0.69, "atoms_around_the_adatom_A": "Mo 0.00 0.00 0.00; Pd -0.03 -2.29 -0.32; Pd -1.38 1.85 -0.50; Pd 1.44 1.94 -0.46; Pd 2.42 -0.81 -0.45; Pd 0.81 0.18 -2.61; Pd -2.57 -1.06 -0.45; Pd -1.92 0.23 -2.69; Pd -1.06 -2.36 -2.72; Pd -0.09 2.80 -2.70; Pd 1.72 -2.40 -2.64"}, "saddle of the exchange": {"energy_over_the_lowest_site_eV": 0.295, "nearest_neighbours_A": "1 Pd at 2.27, 1 Pd at 2.34, 2 Pd at 2.40, 1 Pd at 2.67", "height_over_the_clean_slab's_outermost_atom_A": 0.46, "most_displaced_atom_of_the_slab": "Pd, by 1.22 Å, with its neighbours 1 Mo at 2.27, 1 Pd at 2.49, 1 Pd at 2.57 Å", "adatom's_Bader_charge_e": 0.96, "adatom's_Hirshfeld_moment_muB": 0.85, "cell's_moment_muB": 0.83, "change_in_the_work_function_eV": -0.16, "adatom's_rough_share_of_the_motion_along_the_path": 0.79, "atoms_around_the_adatom_A": "Mo 0.00 0.00 0.00; Pd -1.22 -1.92 -0.08; Pd 2.22 -0.63 -0.38; Pd 0.91 2.18 -0.41; Pd -1.92 1.40 -0.36; Pd -0.44 0.59 -2.57; Pd 0.54 -1.97 -2.46; Pd 2.28 0.79 -2.66; Pd -3.55 -0.87 -0.39; Pd -2.23 -1.89 -2.62; Pd 3.63 1.81 -0.41; Pd 2.44 -3.27 -0.50; Pd -0.12 -4.14 -0.36"}, "end of the exchange": {"nearest_neighbours_A": "1 Pd at 2.37, 1 Pd at 2.47, 1 Pd at 2.56, 1 Pd at 2.61, 1 Pd at 2.63, 1 Pd at 2.67, 1 Pd at 2.76, 1 Pd at 2.82", "height_over_the_clean_slab's_outermost_atom_A": -0.0, "most_displaced_atom_of_the_slab": "Pd, by 2.03 Å, with its neighbours 1 Mo at 2.37, 1 Pd at 2.63 Å", "place": "in the place of the atom that it pushed out", "adatom's_Bader_charge_e": 1.08, "adatom's_Hirshfeld_moment_muB": 0.0, "change_in_the_work_function_eV": -0.36, "atoms_around_the_adatom_A": "Mo 0.00 0.00 0.00; Pd 0.68 1.57 1.63; Pd 0.98 -2.26 0.14; Pd -1.21 -0.43 -2.21; Pd -2.54 0.61 0.06; Pd -1.73 -1.98 0.06; Pd 1.52 -0.63 -2.10; Pd 2.66 0.72 0.00; Pd 0.56 1.88 -2.03; Pd -0.96 2.92 0.08; Pd -2.18 2.12 -2.22; Pd -0.29 -3.05 -2.19; Pd 1.81 3.37 -0.02; Pd 3.67 -1.82 -0.02"}, "other site 1": {"energy_over_the_lowest_site_eV": 0.137, "nearest_neighbours_A": "1 Pd at 2.34, 1 Pd at 2.35, 1 Pd at 2.39, 1 Pd at 2.41", "height_over_the_clean_slab's_outermost_atom_A": 1.19, "most_displaced_atom_of_the_slab": "Pd, by 1.00 Å, with its neighbours 1 Mo at 2.34, 1 Pd at 2.61 Å", "adatom's_Bader_charge_e": 0.9, "adatom's_Hirshfeld_moment_muB": 1.32, "cell's_moment_muB": 1.34, "change_in_the_work_function_eV": -0.4, "atoms_around_the_adatom_A": "Mo 0.00 0.00 0.00; Pd 1.01 1.83 -1.05; Pd -1.12 -1.76 -1.08; Pd 1.79 -1.10 -1.13; Pd -1.85 1.06 -1.14; Pd 0.21 -0.16 -3.27; Pd 3.65 1.35 -1.17; Pd -0.69 2.45 -3.31; Pd -3.77 -1.44 -1.15"}}, "in_the_other_searches": {"PBEsol": {"lowest site": {"place": "a long bridge (the lattice's own site)", "nearest_neighbours_A": "1 Pd at 2.34, 1 Pd at 2.35, 1 Pd at 2.37, 1 Pd at 2.40", "size_of_the_adatom's_moment_muB": 0.84}, "saddle of the easiest hop": {"nearest_neighbours_A": "1 Pd at 2.30, 1 Pd at 2.33, 1 Pd at 2.37, 1 Pd at 2.47, 1 Pd at 2.70", "size_of_the_adatom's_moment_muB": 0.0}}, "RPBE": {"lowest site": {"place": "a long bridge (the lattice's own site)", "nearest_neighbours_A": "1 Pd at 2.38, 1 Pd at 2.39, 1 Pd at 2.41, 1 Pd at 2.44", "size_of_the_adatom's_moment_muB": 1.17}, "saddle of the easiest hop": {"nearest_neighbours_A": "1 Pd at 2.35, 1 Pd at 2.40, 1 Pd at 2.46, 1 Pd at 2.61", "size_of_the_adatom's_moment_muB": 1.18}}}, "clean_surface": {"work_function_eV": {"r²SCAN+rVV10": 5.3, "PBEsol": 5.34, "RPBE": 5.05}, "top_layer's_d_band_centre_from_the_Fermi_level_eV": {"r²SCAN+rVV10": {"Pd": -1.64}}}, "free_atom": {"moment_muB": {"r²SCAN+rVV10": 6.0, "PBEsol": 6.0, "RPBE": 6.0}}, "notes_on_the_results": {"doubts": ["PBEsol converged on a lower minimum than the one given, which the search's last paths don't include, so it may have missed a lower site.", "The search met a structure in which the atom has gone beneath the surface, or displaced or reacted with its atoms, and which is 0.53 eV lower in r²SCAN+rVV10, 0.70 eV lower in PBEsol and 0.85 eV lower in RPBE. So any barriers are those of a metastable adatom. In r²SCAN+rVV10 that structure is the exchange's end.", "In r²SCAN+rVV10, PBEsol and RPBE a path between sites that is lower than the hop leads down into a rearranged structure, on the corrected potential. It wasn't counted as a hop, so the atom may well sink or react before it hops, and no rates are given.", "At the saddle of the hop an atom far from the adatom has moved by 0.6 Å, so its energy probably depends on the cell's size.", "At the other site 1 an atom far from the adatom has moved by 0.7 Å, so its energy probably depends on the cell's size."]}, "run_times": ["r²SCAN+rVV10 relaxation of a bulk metal in the DFT code (1 atoms): 9 s on 8 vCPUs (AMD EPYC).", "r²SCAN+rVV10 relaxation of a clean slab (80 atoms): 687 s on 16 vCPUs (AMD EPYC).", "search for sites and paths on the learned potential PET-MAD-S v1.6.0 (81 atoms): 676 s on 8 vCPUs (AMD EPYC).", "r²SCAN+rVV10 single points that steer the search in the DFT code, 19 runs (81 atoms): 238 to 807 s each on 16 vCPUs (AMD EPYC, AMD EPYC 9755, Intel Xeon, Intel Xeon 6975P-C).", "search for sites and paths on the learned potential PET-OMat-S v1.0.0, corrected to the DFT points so far, 16 runs (81 atoms): 770 to 5,085 s each on 8 vCPUs (AMD EPYC, Intel Xeon).", "search for sites and paths on the learned potential PET-OMat-S v1.0.0, corrected to the DFT points so far, 27 runs (81 atoms): 713 to 2,008 s each on 16 vCPUs (AMD EPYC, Intel Xeon).", "r²SCAN+rVV10 points that settle a minimum, and its search for lower states, in the DFT code, 7 runs (81 atoms): 392 to 4,833 s each on 16 vCPUs (AMD EPYC, AMD EPYC 9755, Intel Xeon, Intel Xeon Platinum 8488C).", "r²SCAN+rVV10 points that settle a saddle, and its search for lower states, in the DFT code, 15 runs (81 atoms): 809 to 3,474 s each on 16 vCPUs (AMD EPYC, AMD EPYC 9755, AMD EPYC 9R45, Intel Xeon, Intel Xeon 6975P-C).", "r²SCAN+rVV10 single point of a clean slab, with the search for lower states, in the DFT code (80 atoms): 853 s on 16 vCPUs (Intel Xeon).", "r²SCAN+rVV10 states of a free atom in the DFT code (1 atoms): 25 s on 8 vCPUs (AMD EPYC).", "r²SCAN+rVV10 single points for the adatom's vibrations in the DFT code, 2 runs (81 atoms): 811 to 1,105 s each on 16 vCPUs (AMD EPYC, Intel Xeon).", "PBEsol relaxation of a bulk metal in the DFT code (1 atoms): 8 s on 8 vCPUs (AMD EPYC).", "PBEsol relaxation of a clean slab, 2 runs (80 atoms): 37 to 344 s each on 16 vCPUs (AMD EPYC).", "PBEsol single point of a clean slab, with the search for lower states, in the DFT code (80 atoms): 393 s on 16 vCPUs (Intel Xeon).", "PBEsol states of a free atom in the DFT code (1 atoms): 10 s on 8 vCPUs (AMD EPYC).", "PBEsol points that settle a minimum, and its search for lower states, in the DFT code, 7 runs (81 atoms): 406 to 2,997 s each on 16 vCPUs (AMD EPYC, Intel Xeon).", "PBEsol points that settle a saddle, and its search for lower states, in the DFT code, 7 runs (81 atoms): 683 to 2,907 s each on 16 vCPUs (AMD EPYC, Intel Xeon).", "PBEsol single points that steer the search in the DFT code, 12 runs (81 atoms): 151 to 1,213 s each on 16 vCPUs (AMD EPYC, AMD EPYC 9755, Intel Xeon).", "RPBE relaxation of a bulk metal in the DFT code (1 atoms): 7 s on 8 vCPUs (AMD EPYC).", "RPBE relaxation of a clean slab, 2 runs (80 atoms): 62 to 407 s each on 16 vCPUs (AMD EPYC).", "RPBE single point of a clean slab, with the search for lower states, in the DFT code (80 atoms): 805 s on 16 vCPUs (AMD EPYC 9755).", "RPBE states of a free atom in the DFT code (1 atoms): 9 s on 8 vCPUs (AMD EPYC).", "RPBE points that settle a minimum, and its search for lower states, in the DFT code, 11 runs (81 atoms): 381 to 1,866 s each on 16 vCPUs (AMD EPYC, Intel Xeon).", "RPBE points that settle a saddle, and its search for lower states, in the DFT code, 14 runs (81 atoms): 402 to 3,614 s each on 16 vCPUs (AMD EPYC, Intel Xeon).", "RPBE single points that steer the search in the DFT code, 14 runs (81 atoms): 144 to 475 s each on 16 vCPUs (AMD EPYC, AMD EPYC 9755, Intel Xeon).", "r²SCAN+rVV10 points that settle a saddle, and its search for lower states, in the DFT code (81 atoms): 77 s on one H100.", "PBEsol single points that steer the search in the DFT code, 10 runs (81 atoms): 15 to 27 s each on one H100.", "PBEsol points that settle a minimum, and its search for lower states, in the DFT code, 3 runs (81 atoms): 60 to 74 s each on one H100.", "PBEsol points that settle a saddle, and its search for lower states, in the DFT code, 8 runs (81 atoms): 46 to 138 s each on one H100.", "RPBE single points that steer the search in the DFT code, 16 runs (81 atoms): 14 to 24 s each on one H100.", "RPBE points that settle a minimum, and its search for lower states, in the DFT code, 3 runs (81 atoms): 29 to 75 s each on one H100.", "RPBE points that settle a saddle, and its search for lower states, in the DFT code, 6 runs (81 atoms): 35 to 88 s each on one H100."]}